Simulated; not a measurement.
{"formula": "Ca3Ni4P4", "space_group": "Immm", "property": "electric field gradients and quadrupole couplings", "method": {"name": "r²SCAN", "program": "our DFT code", "known_error": "In our tests on 74 crystals, 83 quadrupole couplings of various elements lay typically 10% from the measured ones, and within 25% four times in five, though small ones can be far off."}, "notes": ["The gradients are for atoms at rest. Vzz is the tensor's principal value of largest size. A coupling is the size of eQVzz/h, for the isotope's tabulated quadrupole moment Q (Stone, IAEA, INDC(NDS)-0833, 2021). A site's number counts its element's sites in the structure's order."], "caution": "Some of these results are doubtful; see the notes after them.", "values": {"sites": {"Ca1": {"Vzz_1e21_V_per_m2": 1.45, "asymmetry": 0.04, "Vzz_axis": "along a", "isotope": "43Ca", "quadrupole_coupling_size_MHz": 1.43, "highest_NQR_line_MHz": 0.307}, "Ca2": {"Vzz_1e21_V_per_m2": -0.62, "asymmetry": 0.25, "Vzz_axis": "along b", "isotope": "43Ca", "quadrupole_coupling_size_MHz": 0.613, "highest_NQR_line_MHz": 0.13}, "Ni1": {"Vzz_1e21_V_per_m2": 0.63, "asymmetry": 0.46, "isotope": "61Ni", "quadrupole_coupling_size_MHz": 2.47, "highest_NQR_line_MHz": 1.28}, "Ni2": {"Vzz_1e21_V_per_m2": 4.28, "asymmetry": 0.36, "isotope": "61Ni", "quadrupole_coupling_size_MHz": 16.7, "highest_NQR_line_MHz": 8.55}, "P1": {"Vzz_1e21_V_per_m2": 8.53, "asymmetry": 0.2}, "P2": {"Vzz_1e21_V_per_m2": -1.02, "asymmetry": 0.43}}}, "structure": {"cell": {"a": 3.871, "b": 3.988, "c": 22.581}, "sites": [["Ca", "2a", 0, 0, 0], ["Ca", "4j", 0.5, 0, 0.1477], ["Ni", "4i", 0, 0, 0.2495], ["Ni", "4j", 0.5, 0, 0.4025], ["P", "4i", 0, 0, 0.4474], ["P", "4j", 0.5, 0, 0.3042]], "relaxed_in": "r²SCAN", "starting_structure": "a calculated one from the Alexandria database"}, "ground_state": {"method": "r²SCAN", "program": "our DFT code", "energy_above_hull_meV_per_atom": 10, "magnetic_order": "none"}, "notes_on_the_results": {"notes": ["The gradient at Ni1 and Ni2 is less sure than the known error says. In our repeats of gradients over 0.3 × 10²¹ V/m² that passed our other checks, our DFT code's and VASP's sizes differed by over a quarter at 17 of 48 sites of Ni and 12 of 44 of Ir, against 4% of all others.", "At Ni1, Ni2, P1 and P2, a coarser mesh of k-points may change the gradient by up to a quarter, or by 0.04 × 10²¹ V/m² where it is small."]}, "run_times": {"this_property": ["Our DFT code, r²SCAN single point with electric field gradients, 2 runs (11 atoms): 14 s (640 k-points) and 21 s (1,152 k-points) on 16 vCPUs (AMD EPYC)."]}}